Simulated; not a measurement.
{"formula": "Y2IrGeSi", "space_group": "C2/m", "property": "relaxed structure and formation energy", "method": {"name": "r²SCAN", "program": "dft", "known_error": "On alloys and other crystals with few anions or none in our tests, it missed measured formation enthalpies by 0.05 eV per atom and volumes by 1.5% on average. Its competing phases and elements may have used one too. Put on one zero, their energies agreed within 0.13 meV per atom in nine of ten, but about one magnetic run in fifty ended in another state."}, "notes": ["A learned potential took the relaxation's first steps, and DFT finished it. No distortion of lower symmetry was looked for, except any that an order of spins or orbitals brings, so the crystal may be unstable against one.", "The values with spin–orbit coupling rest on a further run, with no atom moved and the spins started along c. All the others leave it out.", "The hull is built from a list of measured and predicted phases of these elements, in the same method. Most of those were relaxed by a learned potential and then loosely by DFT, which in a few left the potential's cell as it was.", "In our tests the cohesive energies of 22 transition metals missed by 0.4 eV per atom on average, and a compound carries its elements' errors in proportion.", "The states at the Fermi level are averaged over about 0.1 eV.", "A label such as Y1 counts that element's sites, in the structure's order.", "The formation energy is relative to hcp Y (ferromagnetic in r²SCAN, unlike the real metal; the moments lower that metal by about 40 meV per Y atom), fcc Ir, diamond Ge and diamond Si.", "Our list of phases has no other structure of this formula, so none was compared."], "caution": "Some of these results are doubtful; see the notes after them.", "structure": {"cell": {"a": 10.669, "b": 4.21, "c": 10.16, "beta": 118.86}, "sites": [["Y", "4i", 0.0053, 0, 0.1755], ["Y", "4i", 0.1838, 0, 0.6081], ["Ir", "4i", 0.2677, 0, 0.1173], ["Ge", "4i", 0.4856, 0, 0.6266], ["Si", "4i", 0.3552, 0, 0.9343]], "relaxed_in": "r²SCAN", "before_relaxation": {"source": "a calculated one from the Open Quantum Materials Database", "space_group": "C2/m", "cell": {"a": 10.673, "b": 4.228, "c": 10.194, "beta": 118.67}, "sites": [["Y", "4i", 0.0041, 0, 0.1739], ["Y", "4i", 0.1836, 0, 0.6119], ["Ir", "4i", 0.2691, 0, 0.1204], ["Ge", "4i", 0.4811, 0, 0.6248], ["Si", "4i", 0.3573, 0, 0.9338]]}}, "values": {"formation_energy_eV_per_atom": -1.068, "energy_above_hull_meV_per_atom": 25, "cohesive_energy_eV_per_atom": 5.85, "band_gap_eV": 0.0, "states_at_fermi_level_per_eV_per_atom": 0.4, "unenhanced_sommerfeld_coefficient_mJ_per_K2_per_mol_of_atoms": 0.94, "density_g_per_cm3": 7.82, "volume_Å3_per_atom": 19.98, "magnetic_order": "ferromagnetic", "kind_of_order_is_decided_in_this_method": true, "net_moment_μB_per_formula_unit": 0.52, "formation_energy_with_spin_orbit_eV_per_atom": -1.064, "band_gap_with_spin_orbit_eV": 0.0, "states_at_fermi_level_with_spin_orbit_per_eV_per_atom": 0.41, "dimensions_of_bonding": 3, "is_polar": false, "nearest_neighbours_Å": {"Ir–Si": 2.4, "Ir–Ge": 2.66, "Y–Ge": 2.88, "Y–Si": 2.91}, "neighbours": {"Y1": "2 Ge at 2.88 Å, 4 Ir (1 at 2.99, 2 at 3.12 and 1 at 3.13 Å), 5 Si (2 at 3.03, 2 at 3.08 and 1 at 3.45 Å) and 4 Y (1 at 3.51, 1 at 3.63 and 2 at 3.64 Å)", "Y2": "1 Si at 2.91 Å, 5 Ge (2 at 3.04, 2 at 3.05 and 1 at 3.13 Å), 2 Ir at 3.33 Å and 7 Y at 3.45 to 3.86 Å", "Ir": "3 Si (2 at 2.40 and 1 at 2.45 Å), 1 Ge at 2.66 Å, 6 Y at 2.99 to 3.33 Å and 2 Ir at 3.06 Å", "Ge": "1 Ir at 2.66 Å, 1 Ge at 2.73 Å and 7 Y at 2.88 to 3.13 Å", "Si": "3 Ir (2 at 2.40 and 1 at 2.45 Å), 1 Si at 2.71 Å and 5 Y (1 at 2.91, 2 at 3.03 and 2 at 3.08 Å) [1 more Y at 3.45 Å]"}, "shortest_distances_of_other_pairs_Å": {"Ge–Si": 3.93}, "lowest_mixture_of_other_formulas": [{"formula": "Y4Ge3", "space_group": "I-43d", "share_of_atoms": 0.467, "formation_energy_eV_per_atom": -1.013, "structure_is_by_analogy": true}, {"formula": "YIr2Si2", "space_group": "I4/mmm", "share_of_atoms": 0.333, "formation_energy_eV_per_atom": -1.175, "structure_is_from": "the Materials Project"}, {"formula": "YIrSi", "space_group": "Pnma", "share_of_atoms": 0.2, "formation_energy_eV_per_atom": -1.143, "structure_is_from": "the Materials Project"}], "energy_above_that_mixture_meV_per_atom": 25}, "notes_on_the_results": {"notes": ["DFT often gives a metal weak moments that the real one lacks, so this one's may not be real."]}, "run_times": {"relaxation_and_ground_state": ["The learned potential PET-MAD, first guess at the structure, which DFT may not use (10 atoms): 12 s on 4 vCPUs (Intel Xeon).", "r²SCAN single point, 3 runs (10 atoms): from 8 s (160 k-points, light settings) to 23 s (72 k-points, spin-polarised) on 4 vCPUs, summing to 45 s.", "r²SCAN single point, 19 runs: from 10 s (10 atoms, 160 k-points, spin-polarised, light settings) to 2.0 min (40 atoms, 72 k-points, spin-polarised, light settings) on 16 vCPUs, summing to 10 min.", "r²SCAN relaxation, 3 runs (10 atoms, 225 k-points): from 9 s (7 steps) to 47 s (spin-polarised, 9 steps) on 16 vCPUs (AMD EPYC), summing to 66 s.", "r²SCAN single point with band energies (10 atoms, 480 k-points, bands at 315 k-points, spin-polarised): 30 s on 16 vCPUs (AMD EPYC).", "r²SCAN single point with density of states (10 atoms, 108 k-points, 864-point k-mesh for the density of states, spin-polarised): 26 s on 16 vCPUs (AMD EPYC).", "r²SCAN+SOC single point with density of states (10 atoms, 108 k-points, 864-point k-mesh for the density of states): 3.2 min on 16 vCPUs (AMD EPYC).", "Together these used 4.1 vCPU-hours."]}}